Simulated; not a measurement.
{"formula": "SrCa2LaIr", "space_group": "P4/mmm", "property": "surface energy and work function", "of": {"face": "(1 1 0)", "termination": "half a plane of Ca, with SrLaIr at 2.05 Å beneath it as cut"}, "method": {"name": "r²SCAN on a slab", "program": "dft"}, "notes": ["The cut leaves half of one plane on each side, and a face that ends in a whole plane can have very different values.", "The cut breaks 8.9 Sr–Ca (4.00 Å), 4.4 Ca–Ir (2.90 Å) and 4.4 Sr–La (4.09 Å) bonds per nm², for the two new faces together.", "The slab is bare and stoichiometric. A learned potential (PET-OMat) chose its cut and starting positions, from which r²SCAN relaxed it.", "The values leave out spin–orbit coupling."], "caution": "Some of these results are doubtful; see the notes after them.", "values": {"surface_energy_J_per_m2": null, "work_function_eV": null}, "structure": {"cell": {"a": 5.791, "c": 5.519}, "sites": [["Sr", "1a", 0, 0, 0], ["Ca", "2e", 0, 0.5, 0.5], ["La", "1c", 0.5, 0.5, 0], ["Ir", "1d", 0.5, 0.5, 0.5]], "relaxed_in": "r²SCAN", "starting_structure": "a calculated one from the Alexandria database", "slab": {"atoms": 40, "thickness_A": 16.4, "surface_cell": {"a": 8.19, "b": 11.04, "gamma": 90.0}}}, "ground_state": {"method": "r²SCAN", "program": "dft", "energy_above_hull_meV_per_atom": 28, "magnetic_order": "none"}, "notes_on_the_results": {"notes": ["More than 3.5 Å below the face, neighbouring atoms move 0.5 Å against each other as the slab relaxes, so it may no longer be a piece of this crystal. So its figures are unreliable, and none is given as a value."], "on_the_method": {"known_error": "None applies, since it gives no value."}}, "run_times": {"this_property": ["The learned potential PET-OMat, first guess at the structure, which DFT may not use (5 atoms): 11 s on 4 vCPUs (AMD EPYC).", "The learned potential PET-OMat, screening and relaxations of candidate slabs, 4 runs (at most 112 atoms): from 25 s (1 face) to 5.6 min (12 faces) on 16 vCPUs, summing to 7.2 min.", "r²SCAN relaxation in a fixed cell, 5 runs (cell with vacuum): from 19 s (15 atoms, 49 k-points, 4 steps) to 2.2 min (30 atoms, 28 k-points, 6 steps) on 16 vCPUs, summing to 5.7 min.", "r²SCAN single point, 7 runs: from 21 s (15 atoms, 100 k-points, cell with vacuum) to 2.2 min (30 atoms, 50 k-points, cell with vacuum) on 16 vCPUs, summing to 6.3 min.", "r²SCAN single point, 3 runs (5 atoms): from 31 s (1,200 k-points) to 67 s (1,120 k-points) on 4 vCPUs (Intel Xeon), summing to 2.5 min.", "Together these used 5.3 vCPU-hours.", "These runs were for 5 cuts of its faces together."]}}